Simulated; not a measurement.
{"formula": "Cu2BeSiTe4", "space_group": "I-42m", "property": "point defect", "of": {"defect": "F on Te's site"}, "method": {"name": "HSE06 supercell at one k-point, with the atoms held where r²SCAN+rVV10 left them after a search in PBEsol, and corrected for its size", "program": "VASP 6.6.1, with our DFT code for the band gap and the permittivities, our DFT code for the step to the valence-band top, and pydefect 0.10.1 for the correction", "known_error": "Twenty donors' levels were 0.13 eV from measured ones on average, but the eight deeper than 0.1 eV were 0.3 off and the worst 1.2. Any check of this hybrid's levels against measurement, here or in the notes, used r²SCAN's step from the supercell's highest filled level to the valence-band top. None was repeated with the hybrid's own step, which is used here. That step is calculated in our DFT code, and is taken to be the same in VASP."}, "notes": ["Charges from +1 to −3 were calculated, in a supercell of 48 atoms whose images lie 10.9 Å apart. There, at one mean-value k-point, away from Γ, VASP relaxed 19 defect structures with PBEsol, and then, with r²SCAN+rVV10, the best at each charge that the defect held. A relaxation stops, often at its first step in the second functional, once it is predicted to gain under 4 meV more in the first or 8 meV in the second, and that gain is counted. One that runs out of steps may have up to 50 meV left. The size correction (after Kumagai and Oba) uses a static permittivity of 11.9 to 12.0 by axis.", "Only the nearest neighbours are listed, so longer bonds may be left out.", "The remaining notes are on the crystal's structure and ground state.", "The ground state's two gaps alone don't show whether spin–orbit coupling has inverted the bands.", "r²SCAN+rVV10 puts Cu's and Ag's filled d levels too high, so such a compound's gap is typically 0.6 to 1.1 eV too narrow, and can close.", "With spin–orbit coupling a gap in r²SCAN+rVV10 is usually too narrow, unless the bands are inverted, so it needn't be nearer the real one than the gap without."], "values": {"host_band_gap_eV": 0.82, "stable_charges": [1, -1], "transition_levels": [{"charges": "+1/-1", "above_valence_band_eV": 0.24, "below_conduction_band_eV": 0.57}]}, "structure": {"cell": {"a": 5.786, "c": 11.838}, "sites": [["Cu", "4d", 0, 0.5, 0.25], ["Be", "2a", 0, 0, 0], ["Si", "2b", 0, 0, 0.5], ["Te", "8i", 0.244, 0.244, 0.1245]], "relaxed_in": "r²SCAN+rVV10", "starting_structure": "a calculated one, made by putting other elements into a structure from the Materials Project or the Crystallography Open Database and relaxing it with the learned potential PET-OMat"}, "ground_state": {"method": "r²SCAN+rVV10", "program": "our DFT code", "energy_above_hull_meV_per_atom": 33, "magnetic_order": "none"}, "notes_on_the_results": {"notes": ["VASP then ran HSE06 on four of the defect's structures and on the perfect cell, with the atoms held. Those are the states that were stable in r²SCAN or might become so, and the hybrid hasn't tested any other charge. The valence-band top is the perfect cell's highest level, moved by HSE06's own step from its k-point to the true top, and the gap of 0.8 eV is HSE06's by our DFT code. These values leave out spin–orbit coupling, which narrows the ground state's gap by 0.16 eV. The step from the perfect cell's highest filled level to the valence-band top is 0.40 eV, by two HSE06 runs in our DFT code on r²SCAN+rVV10's structures: the perfect supercell at its one k-point, and the crystal's own cell on a k-mesh. Having only one k-point shifts that level, usually downwards through the exact exchange, and counting the step from it cancels that error.", "As the Fermi level rises through the gap, the defect's charge goes from +1 to −1. (+1/−1) lies 0.24 eV above the valence-band top and 0.57 eV below the conduction-band bottom. It takes more than one electron at once (negative U), and there the charge 0 lies 0.21 eV higher by a hydrogen-like estimate.", "Counting from the valence-band top, the study from r²SCAN+rVV10's energies, in the same gap, has (+1/−1) at 0.20 eV.", "At a charge of +1, it has 1 Si at 1.62 Å, where Te had 1 Be at 2.48 Å, 2 Cu at 2.53 Å and 1 Si at 2.56 Å (of which 2 Cu are now 3.39 to 3.50 Å away and 1 Be is now 3.74 Å away), and lies 1.1 Å off the site. At a charge of −1, it has 1 Be at 1.44 Å, where Te had 1 Be at 2.48 Å, 2 Cu at 2.53 Å and 1 Si at 2.56 Å (of which 2 Cu are now 3.24 to 3.26 Å away and 1 Si is now 2.95 Å away), and lies 1.1 Å off the site."]}, "run_times": {"this_property": ["Our DFT code, r²SCAN single point, 2 runs (8 atoms): 6 s (75 k-points) and 17 s (200 k-points) on 4 vCPUs.", "Our DFT code, r²SCAN single point with band energies, 3 runs (8 atoms): from 8 s (5×5×5 k-mesh, bands at 4 k-points) to 18 s (147 k-points, bands at 71 k-points) on 4 vCPUs, summing to 35 s.", "Our DFT code, HSE06 single point with band energies (8 atoms, 75 k-points, bands at 3 k-points): 89 s on 16 vCPUs (AMD EPYC).", "Our DFT code, HSE06 single point (8 atoms, 75 k-points): 22 s on 16 vCPUs (AMD EPYC).", "Our DFT code, r²SCAN DFPT Γ-point phonons, permittivity and Born charges with their ground state (8 atoms, 200 k-points, further k-points of its own for the field's response): 2.7 min on 4 vCPUs (AMD EPYC 9R45).", "pydefect, finite-size charge corrections, 23 runs: 1 to 3 s each on 4 vCPUs, summing to 51 s.", "Our DFT code, HSE06 single point of the perfect supercell for the step to the valence-band top (48 atoms, 1 k-point): 32 s on 16 vCPUs (Intel Xeon).", "Our DFT code, HSE06 single point with band edges for the step to the valence-band top (8 atoms, 125 k-points): 18 s on 16 vCPUs (Intel Xeon).", "Its runs, timed or not, include those on the perfect crystal, and the semilocal search for the defect's structures."]}}